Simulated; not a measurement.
{"formula": "BaLaAgSe2S", "space_group": "Cmcm", "property": "point defect", "of": {"defect": "La vacancy"}, "method": {"name": "r²SCAN+rVV10 supercell at one k-point, searched from several starting structures in PBEsol, corrected for its size, and set against HSE06's band edges", "program": "VASP 6.6.1, with our DFT code for the band edges and the permittivity, and pydefect 0.10.1 for the correction", "known_error": "This sort of defect wasn't checked systematically, but donors' levels deeper than 0.1 eV were 0.4 eV from measured ones on average, and anion vacancies' 0.6 eV, and localised holes were up to 0.8 eV too deep; formation energies were 0.5 eV off for Schottky and Frenkel pairs, nearly all in halides, and a like calculation of neutral oxygen vacancies was 0.8 eV off."}, "notes": ["Charges from +3 to −3 were calculated, in a supercell of 48 atoms whose images lie 9.6 Å apart. There, at one mean-value k-point, away from Γ, VASP relaxed 35 defect structures with PBEsol, and then, with r²SCAN+rVV10, the best at each charge that the defect held. A relaxation stops, often at its first step in the second functional, once it is predicted to gain under 4 meV more in the first or 8 meV in the second, and that gain is counted. One that runs out of steps may have up to 50 meV left. The size correction (after Kumagai and Oba) uses a static permittivity of 12.4 to 15.5 by axis.", "The remaining notes are on the crystal's structure and ground state.", "r²SCAN+rVV10 puts Cu's and Ag's filled d levels too high, so such a compound's gap is typically 0.6 to 1.1 eV too narrow, and can close."], "caution": "Some of these results are doubtful; see the notes after them.", "structure": {"cell": {"a": 4.343, "b": 14.02, "c": 10.804}, "sites": [["Ag", "4c", 0, 0.4732, 0.25], ["Ba", "4c", 0, 0.7399, 0.25], ["La", "4a", 0, 0, 0], ["Se", "8f", 0, 0.3567, 0.0588], ["S", "4c", 0, 0.0755, 0.25]], "relaxed_in": "r²SCAN+rVV10", "starting_structure": "a calculated one from the Open Quantum Materials Database"}, "values": {"host_band_gap_eV": 2.31, "stable_charges": [3, 1, -1, -2, -3], "further_charges_may_be_stable": true, "transition_levels": [{"charges": "+3/+1", "above_valence_band_eV": 0.2, "below_conduction_band_eV": 2.11}, {"charges": "+1/-1", "above_valence_band_eV": 0.37, "below_conduction_band_eV": 1.94}, {"charges": "-1/-2", "above_valence_band_eV": null, "below_conduction_band_eV": null}, {"charges": "-2/-3", "above_valence_band_eV": 1.26, "below_conduction_band_eV": 1.05, "kind": "hole localised at the defect"}], "formation_energy_with_fermi_level_at_valence_band_top_eV": {"+3": 1.85, "+2": 2.06, "+1": 2.25, "-1": 3.0, "-2": 4.04, "-3": 5.3}, "formation_energy_with_fermi_level_in_mid_gap_eV": 1.73, "growth_for_these_energies": {"favours_the_defect": "most", "chemical_potentials_from_elements_at_0_K_eV": {"La": -6.1}, "in_equilibrium_with": ["solid BaLaAgS₃ from OQMD", "solid BaSe₃ from the Materials Project", "solid Ba₂Ag₈Se₇ (structure by analogy)", "solid BaAg₂Se₂ (structure by analogy)"]}, "opposite_growth": {"chemical_potentials_from_elements_at_0_K_eV": {"La": -4.65}, "in_equilibrium_with": ["elemental Ag", "solid BaLaAgSe₃ (structure by analogy)", "solid BaSe from the Materials Project", "solid La₂S₃ from the Materials Project"], "adds_to_formation_energy_eV": 1.45}, "unpaired_electrons": {"+3": 0, "+1": 0, "-1": 0, "-2": 1, "-3": 0}}, "ground_state": {"method": "r²SCAN+rVV10", "program": "our DFT code", "energy_above_hull_meV_per_atom": 0, "magnetic_order": "none"}, "notes_on_the_results": {"notes": ["Aligned by the mean electrostatic potential, HSE06's valence-band top lies 0.33 eV below r²SCAN+rVV10's, and its conduction-band bottom 0.12 eV above r²SCAN+rVV10's, whose gap is 1.86 eV with the supercell's settings. Unless it is said below, a deep level stays put while those edges move, so its depth changes by that edge's shift.", "The level (+3/+1) takes more than one electron at once, but there the charge +2 lies 0.01 eV higher, so near that a negative U isn't shown. The level (+1/−1) takes more than one electron at once (negative U), and there the charge 0 lies 0.32 eV higher. The level (−1/−2) isn't settled, since if the localised hole comes out too deep, it comes out too near the valence band. The crossing (−1/−3) doesn't depend on that, and lies 1.15 eV above the valence-band top. At the level (−2/−3) the hole is localised on a pair of Se that were 3.71 Å apart. Its energy is taken from the orbital that it empties, in the distorted cell with that orbital filled, since r²SCAN would spread it out, and moves with the valence-band top from r²SCAN to HSE06. In our tests holes that spread this far over their neighbours came out 0.2 to 0.3 eV too deep in a cell of the usual size.", "At a charge of −3, its 2 nearest S (at first 2.90 Å away) move about 0.1 Å outwards, its 4 nearest Se (at first 3.03 Å away) move about 0.15 Å outwards, and its 4 nearest Ag (at first 3.49 Å away) move about 0.1 Å inwards. At a charge of −1, its 2 nearest S (at first 2.90 Å away) move about 0.05 Å inwards, its 4 nearest Se (at first 3.03 Å away) move by 0.1 to 0.6 Å outwards, and its 4 nearest Ag (at first 3.49 Å away) move about 0.05 Å inwards, and two Se have formed a bond of 2.42 Å. At a charge of +1, one Se atom nearby moves 2.7 Å, into the empty site, and then has 1 S at 2.41 Å and 2 Se at 2.70 to 2.81 Å. At a charge of +3, one Se atom nearby moves 3.4 Å, into the empty site, and then has 1 S at 2.38 Å and 3 Se at 2.39 to 2.82 Å. At a charge of −2 the defect has the localised hole. It is shared by two Se, which close from 3.71 to 3.29 Å and hold 30% of its orbital each.", "The following capture's numbers are only for information, and aren't settled, since the carrier is loosely trapped, and in GaN such a one's emission came out 0.8 eV too low. At a charge of −2 the defect can capture an electron from the conduction-band bottom, which frees 1.05 eV. The atoms then move, by 4.3 amu^½ Å in mass-weighted distance, and give 0.41 eV to phonons, so the emission peaks at 0.64 eV. Of that relaxation, 0.12 eV is the correction for the cell's size, mostly for the ions' polarisation beyond it. The motion and its forces are only those within the cell. By the forces that set off that motion, the phonons' mean energy is 18 meV, and so the Huang–Rhys factor is 22. That makes the band 0.20 eV wide at half its height in the cold, and 0.35 eV at 300 K. The two states' parabolas cross 0.25 eV up, which is the classical barrier to capture without light. Any error in HSE06's gap passes into these energies.", "At a charge of −1 or above, the vacancy's holes can bond the anions around it in many ways. So further starting structures brought those anions together, or moved one towards the empty site. The most promising new structures, if any, were also relaxed in r²SCAN+rVV10, and count where it finds them clearly lower. A still lower one isn't ruled out. Much of the conduction-band bottom lies on La, whose 4f levels r²SCAN+rVV10 misplaces, so the defect's levels are less sure than usual. That near the valence-band top, and at so high a charge, (+3/+1) may not lie in the gap at all, given the error of the correction for the cell's size.", "These numbers aren't settled, and are only for information. With the Fermi level at the valence-band top, the formation energy came out at 2.94 eV at a charge of 0. Counted from the valence-band top, the runs put the level (−1/−2) at 1.04 eV.", "With the Fermi level less than 0.54 eV below the conduction-band bottom its energy is below zero, so it would form until it had pushed the Fermi level back.", "The size correction reaches 2.2 eV, so the energy at a charge of −3 is less sure. The level (+3/+1) lies inside r²SCAN's own valence band, and would leave the gap if it moved with that edge to HSE06's. The charge −2 is stable by only 0.11 eV, which is within this method's error, so it may not be stable at all. At a charge of +1 and +3 it has in effect become Se on La's site beside a vacancy of Se. No barrier to that change was calculated, so a plain vacancy may persist, with other levels. Only the nearest neighbours are listed, so longer bonds may be left out."]}, "run_times": {"this_property": ["Our DFT code, r²SCAN single point, 2 runs (12 atoms): 12 s (48 k-points) and 18 s (144 k-points) on 4 vCPUs (AMD EPYC).", "Our DFT code, r²SCAN single point with band energies (12 atoms, 48 k-points, bands at 52 k-points): 10 s on 16 vCPUs (AMD EPYC).", "Our DFT code, r²SCAN single point with band energies, 2 runs (12 atoms, 48 k-points): 13 s (bands at 16 k-points) and 14 s (bands at 8 k-points) on 4 vCPUs (AMD EPYC).", "Our DFT code, HSE06 single point with band energies (12 atoms, 48 k-points, bands at 2 k-points): 4.6 min on 16 vCPUs (Intel Xeon).", "Our DFT code, r²SCAN single point with band energies (12 atoms, 81 k-points, bands at 4 k-points): 21 s on 4 vCPUs (Intel Xeon).", "Our DFT code, r²SCAN DFPT Γ-point phonons, permittivity and Born charges with their ground state (12 atoms, 48 k-points, further k-points of its own for the field's response): 55 s on 16 vCPUs (AMD EPYC).", "pydefect, finite-size charge corrections, 47 runs: 2 to 5 s each on 4 vCPUs (AMD EPYC), summing to 1.9 min.", "Its runs, timed or not, include those on the perfect crystal, and any on an element, but not those behind its hull of competing phases."]}}